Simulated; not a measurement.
{"formula": "KNa2PuBr6", "space_group": "R3", "property": "relaxed structure and formation energy", "method": {"name": "r²SCAN+rVV10", "program": "dft", "known_error": "On compounds of Pa to Cm in our tests, with or without rVV10, it missed over 50 measured formation enthalpies by 0.07 to 0.08 eV per atom and 147 volumes by 2.2% on average."}, "notes": ["A learned potential took the relaxation's first steps, and DFT finished it. No distortion of lower symmetry was looked for, except any that an order of spins or orbitals brings, so the crystal may be unstable against one.", "The values with spin–orbit coupling rest on a further run, with no atom moved and the spins started along c. All the others leave it out. With Pa to Cm we haven't tested the coupling's effect on the formation energy against measurement, and it can differ much between functionals and between programs.", "The hull is built from a list of measured and predicted phases of these elements, in the same method. Most of those were relaxed by a learned potential and then loosely by DFT, which in a few left the potential's cell as it was.", "In our tests the cohesive energies of Th to Cm missed by up to 1 eV per atom.", "The density takes Pu's mass number as 244.", "A label such as Na1 counts that element's sites, in the structure's order.", "The formation energy is relative to bcc K, bcc Na, distorted δ-Pu (not its usual form, antiferromagnetic in r²SCAN+rVV10, unlike the real metal) and solid Br₂.", "Our list of phases has no other structure of this formula, so none was compared.", "A partly filled 5f shell has several states in r²SCAN, and a calculation can end in one that is up to 0.1 eV per atom above the lowest, with another gap and another ranking of the magnetic orders.", "The moments on plutonium are the spins alone, without the orbital moment, which opposes the spin and is usually as large or larger. The real moments on plutonium, and their order, may be quite different, or they may vanish. With five 5f electrons plutonium's real moment is about 1 μB at most, and with six it is zero, so a larger spin here doesn't mean a larger real moment.", "Plutonium has no stable isotope, so this crystal is radioactive.", "With spin–orbit coupling a gap in r²SCAN+rVV10 is usually too narrow, so it needn't be nearer the real one than the gap without.", "r²SCAN+rVV10 can choose the wrong magnetic order, or give one to a crystal that really has none."], "caution": "Some of these results are doubtful; see the notes after them.", "values": {"formation_energy_eV_per_atom": -1.869, "energy_above_hull_meV_per_atom": 43, "cohesive_energy_eV_per_atom": 3.45, "band_gap_eV": 1.11, "gap_is_direct": true, "least_direct_gap_eV": 1.11, "density_g_per_cm3": 4.08, "volume_Å3_per_atom": 32.89, "magnetic_order": "ferromagnetic", "kind_of_order_is_decided_in_this_method": false, "net_moment_μB_per_formula_unit": 5.0, "formation_energy_with_spin_orbit_eV_per_atom": -1.856, "band_gap_with_spin_orbit_eV": 0.96, "dimensions_of_bonding": 3, "is_polar": true, "nearest_neighbours_Å": {"Pu–Br": 2.88, "Na–Br": 2.89, "K–Br": 3.16}, "neighbours": {"K": "6 Br (3 at 3.16 and 3 at 3.32 Å) [KBr₆ octahedron, angles 79 to 107°]", "Na1": "6 Br (3 at 2.89 and 3 at 2.99 Å) [NaBr₆ octahedron, angles 83 to 96°]", "Na2": "6 Br (3 at 2.92 and 3 at 3.02 Å) [NaBr₆ octahedron, angles 78 to 99°]", "Pu": "6 Br (3 at 2.88 and 3 at 2.89 Å) [PuBr₆ octahedron, angles 83 to 96°]", "Br1": "1 Pu at 2.89 Å, 2 Na at 2.92 and 2.99 Å and 1 K at 3.32 Å", "Br2": "1 Pu at 2.88 Å, 2 Na at 2.89 and 3.02 Å and 1 K at 3.16 Å"}, "shortest_distances_of_other_pairs_Å": {"Na–Pu": 3.93}, "lowest_mixture_of_other_formulas": [{"formula": "NaBr", "space_group": "Fm-3m", "share_of_atoms": 0.4, "formation_energy_eV_per_atom": -1.8, "structure_is_from": "the Materials Project"}, {"formula": "K2PuBr5", "space_group": "Pnma", "share_of_atoms": 0.4, "formation_energy_eV_per_atom": -2.012, "structure_is_by_analogy": true}, {"formula": "PuBr3", "space_group": "C2/m", "share_of_atoms": 0.2, "formation_energy_eV_per_atom": -1.936, "structure_is_from": "the Materials Project"}], "energy_above_that_mixture_meV_per_atom": 43}, "structure": {"cell": {"a": 7.479, "c": 20.369}, "sites": [["K", "3a", 0, 0, 0], ["Na", "3a", 0, 0, 0.1969], ["Na", "3a", 0, 0, 0.7098], ["Pu", "3a", 0, 0, 0.5167], ["Br", "9b", 0.0074, 0.3284, 0.1114], ["Br", "9b", 0.0667, 0.7162, 0.2748]], "relaxed_in": "r²SCAN+rVV10", "before_relaxation": {"source": "a calculated one from the Alexandria database", "space_group": "R3", "cell": {"a": 7.619, "c": 21.048}, "sites": [["K", "3a", 0, 0, 0], ["Na", "3a", 0, 0, 0.1971], ["Na", "3a", 0, 0, 0.7092], ["Pu", "3a", 0, 0, 0.516], ["Br", "9b", 0.016, 0.3354, 0.1107], ["Br", "9b", 0.0682, 0.7103, 0.2718]]}}, "notes_on_the_results": {"notes": ["Through its 6 Br, Na1 shares edges with 3 Pu, and corners with 6 Na (Na–Br–Na 129 to 146°). Through its 6 Br, Na2 shares a face with 1 Pu, and corners with 6 Na (Na–Br–Na 129 to 146°) and 3 Pu. Through its 6 Br, Pu shares a face with 1 Na, edges with 3 Na, and corners with 3 Na. That count leaves out K.", "The magnetic order is undecided, since the lowest states are too close to rank with confidence.", "A distortion to a lower symmetry shifts atoms by up to 0.03 Å, which is averaged out in the structure that is given. Before that averaging, Pu has 6 Br (4 at 2.88 and 2 at 2.90 Å).", "The band gap is direct, at the zone-boundary point k = (0.5, 0, 0.5). Both edges of the gap belong to the majority spin. The conduction bands are as low at the zone-boundary point k = (0, 0.5, 1), to within 0.01 eV. r²SCAN puts the filled 5f levels of plutonium too high and the empty ones too low, so the real gap may be much wider than r²SCAN's, as it was by 1.5 to 2 eV in our tests of three dioxides. Here k is in the reciprocal axes of the conventional cell."]}, "run_times": {"relaxation_and_ground_state": ["The learned potential PET-OMat, first guess at the structure, which DFT may not use (10 atoms): 7 s on 4 vCPUs (AMD EPYC).", "r²SCAN+rVV10 single point, 2 runs (10 atoms, spin-polarised): 2.0 min (4×4×4 k-mesh, light settings) and 4.4 min (3×3×3 k-mesh) on 4 vCPUs (Intel Xeon).", "r²SCAN+rVV10 single point, 10 runs (spin-polarised): from 26 s (20 atoms, 32 k-points, light settings) to 20 min (20 atoms, 75 k-points) on 16 vCPUs, summing to 69 min.", "r²SCAN+rVV10 relaxation, 5 runs (spin-polarised): from 3.7 min (10 atoms, 4×4×4 k-mesh, 7 steps) to 44 min (20 atoms, 75 k-points, 7 steps) on 16 vCPUs, summing to 88 min.", "r²SCAN+rVV10 single point with band energies, 3 runs (10 atoms, spin-polarised): from 92 s (3×3×3 k-mesh, bands at 20 k-points) to 10 min (5×5×5 k-mesh, bands at 127 k-points) on 16 vCPUs, summing to 20 min.", "r²SCAN+rVV10+SOC single point with band energies, 2 runs (10 atoms, 3×3×3 k-mesh): 8.3 min (bands at 20 k-points) and 15 min (with a search for the band edges over many further k-points) on 16 vCPUs (Intel Xeon).", "Together these used 54 vCPU-hours."]}}